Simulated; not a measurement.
{"formula": "AgCu2PS4", "space_group": "Pmn2_1", "property": "point defect", "of": {"defect": "interstitial H"}, "method": {"name": "DD-RSH-CAM supercell at one k-point, with the atoms held where r²SCAN left them after a search in PBEsol, and corrected for its size", "program": "VASP 6.6.1, with our DFT code for the band gap and the permittivities, and pydefect 0.10.1 for the correction", "known_error": "Hydrogen's levels were 0.13 eV from measured ones on average in eight semiconductors."}, "notes": ["Charges from +1 to −1 were calculated, in a supercell of 64 atoms whose images lie 11.6 Å apart. There, at one mean-value k-point, away from Γ, VASP relaxed 13 defect structures with PBEsol, and then, with r²SCAN, the best at each charge that the defect held. A relaxation stops, often at its first step in the second functional, once it is predicted to gain under 4 meV more in the first or 8 meV in the second, and that gain is counted. One that runs out of steps may have up to 50 meV left. The size correction (after Kumagai and Oba) uses a static permittivity of 9.3 to 9.8 by axis.", "Only its likeliest places were calculated, so a lower one may have been missed. Only the nearest neighbours are listed, so longer bonds may be left out.", "The remaining notes are on the crystal's structure and ground state.", "r²SCAN puts Cu's and Ag's filled d levels too high, so such a compound's gap is typically 0.6 to 1.1 eV too narrow, and can close."], "structure": {"cell": {"a": 7.634, "b": 6.267, "c": 6.176}, "sites": [["Ag", "2a", 0, 0.1481, 0], ["Cu", "4b", 0.2486, 0.3189, 0.501], ["P", "2a", 0, 0.813, 0.5087], ["S", "2a", 0, 0.1344, 0.5936], ["S", "2a", 0, 0.7789, 0.1741], ["S", "4b", 0.2204, 0.6624, 0.6334]], "relaxed_in": "r²SCAN", "starting_structure": "a calculated one from the Materials Project"}, "values": {"host_band_gap_eV": 2.86, "stable_charges": [1, -1], "transition_levels": [{"charges": "+1/-1", "above_valence_band_eV": 1.45, "below_conduction_band_eV": 1.41}]}, "ground_state": {"method": "r²SCAN", "program": "our DFT code", "energy_above_hull_meV_per_atom": 0, "magnetic_order": "none"}, "notes_on_the_results": {"notes": ["VASP then ran DD-RSH-CAM on three of the defect's structures and on the perfect cell, with the atoms held. Those are the states that were stable in r²SCAN or might become so, and the hybrid hasn't tested any other charge. The valence-band top is the perfect cell's highest level, moved by r²SCAN's step from its k-point to the true top, and the gap of 2.9 eV is DD-RSH-CAM's by our DFT code. DD-RSH-CAM's share of exact exchange falls from 100% at short range to 13% at long range, which is the inverse of the crystal's electronic permittivity, and is half way between at 0.4 Å. In our tests DD-RSH-CAM gives Cu₂O its measured gap, but makes those of CuCl, CuBr and CuI 0.5 to 0.8 eV too wide.", "As the Fermi level rises through the gap, the defect's charge goes from +1 to −1. (+1/−1) lies 1.45 eV above the valence-band top and 1.41 eV below the conduction-band bottom. It takes more than one electron at once (negative U), and there the charge 0 lies 0.57 eV higher.", "Counting from the valence-band top, the study from r²SCAN's energies, in HSE06's gap of 2.4 eV, has (+1/−1) at 1.00 eV. That puts (+1/−1) 1.42 eV below HSE06's conduction-band bottom.", "At a charge of +1, it has 1 S at 1.36 Å. At a charge of −1, it has 1 P at 1.43 Å."]}, "run_times": {"this_property": ["Our DFT code, r²SCAN DFPT permittivity and Born charges with their ground state (16 atoms, 54 k-points, 54-point k-mesh for the density and further k-points of its own for the field's response): 50 s on 16 vCPUs (AMD EPYC).", "Our DFT code, RPA@r²SCAN dielectric matrix at one q-point with its ground state (16 atoms, 2 k-points, 1,233 empty bands, 150 eV screening cutoff): 27 s on 16 vCPUs (AMD EPYC).", "Our DFT code, DD-RSH-CAM single point (16 atoms, 36 k-points): 69 s on 16 vCPUs (AMD EPYC).", "Our DFT code, DD-RSH-CAM's screened stand-in single point with band energies (16 atoms, 36 k-points, bands at 4 k-points): 2.5 min on 16 vCPUs (AMD EPYC).", "Our DFT code, r²SCAN single point (16 atoms, 36 k-points): 14 s on 4 vCPUs (AMD EPYC).", "Our DFT code, HSE06 single point with band energies (16 atoms, 36 k-points, bands at 4 k-points): 96 s on 16 vCPUs (AMD EPYC).", "Our DFT code, r²SCAN single point with band energies (16 atoms, 64 k-points, bands at 4 k-points): 18 s on 4 vCPUs (AMD EPYC).", "Our DFT code, r²SCAN DFPT Γ-point phonons, permittivity and Born charges with their ground state (16 atoms, 54 k-points, 54-point k-mesh for the density and further k-points of its own for the field's response): 81 s on 16 vCPUs (AMD EPYC).", "pydefect, finite-size charge corrections, 15 runs: 2 to 3 s each on 4 vCPUs, summing to 31 s.", "Its runs, timed or not, include those on the perfect crystal, and the semilocal search for the defect's structures."]}}